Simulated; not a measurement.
{"formula": "CaMg(CO3)2", "space_group": "R-3", "property": "the electronic and static permittivities, Born charges and optical vibrations at Γ", "method": {"name": "the dielectric response, starting from the crystal as relaxed in PBE", "program": "our DFT code", "run_in": "PBE", "as_run": ["Our DFT code calculated the response to a field and the vibrations at Γ by perturbation theory in PBE, for the relaxed crystal."], "by_quantity": ["birefringence: PBE, of the electrons alone, at long wavelengths; in size", "refractive index: PBE, of the electrons alone, at long wavelengths"], "in_general": "Perturbation theory gives the electronic permittivity and, except in most magnets, the Born charges. Where it can't take the ground state's functional, another stands in. Harmonic vibrations give the ions' part. Against measurements, r²SCAN's electronic permittivity was typically 5% off (HSE06's 2%), at worst 31% high or 66% low, and the top frequency 3%. Across 120 crystals, r²SCAN's static permittivity was typically 4% off below 20, and 21% above. Our DFT code gives the electrons' response and force constants. A repeat uses VASP. Our own scripts take slopes where runs give only forces or Berry phases, impose symmetry and sum rules, find the modes, and apply Gonze and Lee's formulas."}, "notes": ["Our DFT code calculated the response to a field and the vibrations at Γ by perturbation theory in PBE, for the relaxed crystal."], "structure": {"cell": {"a": 4.856, "c": 16.222}, "sites": [["Ca", "3a", 0, 0, 0], ["Mg", "3b", 0, 0, 0.5], ["C", "6c", 0, 0, 0.2428], ["O", "18f", 0.0325, 0.2813, 0.2439]], "relaxed_in": "PBE", "starting_structure": "a measured one from the Crystallography Open Database"}, "values": {"electronic_permittivity": 2.75, "static_permittivity": 8.1, "refractive_index": 1.66, "birefringence": 0.187, "lowest_optical_vibration_at_Γ_in_cm⁻¹": 152, "highest_vibration_at_Γ_without_the_longitudinal_shift_in_cm⁻¹": 1405, "highest_vibration_at_Γ_with_the_longitudinal_shift_in_cm⁻¹": 1531}, "notes_on_the_results": {"notes": ["Electronic permittivity ε∞, with the ions held: 2.96 in the plane of a and b and 2.35 along c, with a mean of 2.75. Well below the gap and above the vibrations, the mean gives a refractive index of 1.660, and the birefringence is 0.187, with the lower index for a field along c.", "Born charges in e, as means over directions: Ca +2.48, Mg +2.29, C +2.17 (principal values +0.33, +3.09 and +3.09), O −1.52 (principal values −2.49, −1.27 and −0.80).", "Static permittivity, with the ions free and the cell held: 8.74 in the plane of a and b and 6.82 along c, with a mean of 8.10. Of the 5.35 that the ions add to the mean, 1.50 comes from the vibration at 321 cm⁻¹ (kinetic energy 63% Mg and 31% O), 1.47 from that at 152 cm⁻¹ (57% O and 39% Ca) and 0.94 from that at 155 cm⁻¹ (67% O and 28% Ca). The polar vibrations' mean frequency, weighted by what each adds and taken over inverse squares, is 202 cm⁻¹.", "Optical vibrations at Γ, without the longitudinal shift, run from 152 to 1405 cm⁻¹, and number 27. The lowest one's kinetic energy is 57% O and 39% Ca, and the highest one's 74% C and 26% O. With the field that a long polar wave brings, the highest frequency in any direction is 1531 cm⁻¹."]}, "run_times": {"this_calculation": ["Our DFT code, PBE DFPT Γ-point phonons, permittivity and Born charges with their ground state (10 atoms, 98 k-points): 49 s on 16 vCPUs (AMD EPYC)."]}}